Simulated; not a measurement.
{"property": "formation energy and charge levels of a defect in a 2D semiconductor or insulator", "host": "monolayer PtSe₂ (1T)", "formula": "PtSe2", "defect": "an adatom of Y", "symbol": "Y_ad", "series": ["Adatoms on monolayer PtSe₂, with what is put in changing", "Monolayers with Y as an adatom, with the host changing"], "method": "Plane-wave PAW DFT in our DFT code, on a free-standing monolayer that repeats only in its plane, with no symmetry and no vibrations. r²SCAN+rVV10 made 132 rough relaxations in a cell of 36 sites at one k-point, from different sites, remade bonds, random moves and net spins, and from the lowest neutral shapes among 120 relaxations in the learned potential PET-MAD and in another. r²SCAN+rVV10 relaxed the lowest few at each charge in the main cell of 75 sites at Γ, and HSE06, which has no dispersion here, relaxed the lowest few of those, and each charge's shape at the next. r²SCAN+rVV10 also tried HSE06's lowest. rev-vdW-DF2 relaxed only r²SCAN+rVV10's lowest, or failing that HSE06's. Each of these three functionals has its own lattice, which is held. Forces were brought under 0.025 eV/Å. The charges from −2 to +2 were tried. The screened hybrid is a single point on HSE06's structure. It is r²SCAN with a share of exact exchange that follows the sheet's calculated screening, from 6% at short range to 100% at long range. Spin–orbit coupling is only in the values that name it, which are single points with any moment along the normal. Each listed charge's lowest state in the main cell was tested by our DFT code's search for lower electronic states. A charged cell is corrected to a lone defect by our own form of the dielectric-slab correction (after Komsa and others, Phys. Rev. X 4, 031044), with r²SCAN+rVV10's static polarisabilities and the far atoms' potentials.", "lab_check_and_known_error": "This kind missed its lab check for levels, sites and ionisation energies, and passed it for the type of doping. The levels were measured by tunnelling in Mo and W dichalcogenides on substrates, while these sheets are free, and are themselves uncertain by 0.1 to 0.35 eV. With spin–orbit shifts added, HSE06's one-electron levels missed 21 measured depths by 0.30 eV on average (14% of the gap, against a mark of 10%), mostly by being shallower, and ordered 87% of clearly different pairs rightly. Its charge transition levels missed 12 by 0.29 eV (15%), the screened hybrid's by 0.27 (14%), and both ordered only 55% rightly. HSE06 had the measured type of doping in 24 of 26 cases, and the site, shape or spin in 10 of 14, some of them measured on thicker crystals, and two hosts' ionisation energies missed by 3% on average. Before doubtful measurements were set aside those were 25 of 29, 10 of 15 and, for three hosts, 6%. No formation energy was checked against a measurement. In r²SCAN+rVV10, and mostly in Mo and W dichalcogenides, a cell about twice as large moved formation energies and levels by 0.02 eV on average (under 1% of the mean energy or gap), though a shallow carrier's can move by 0.2. In that functional VASP repeated 49 formation energies to 0.02 eV on average (0.7% of their mean size), and 99 levels to under 0.01 eV (0.3% of the gap). In 59 cases from across this kind, a search with three times the starts found an HSE06 state that was over 0.1 eV lower (4% of a typical gap) at 10 of 195 charges, by up to 0.85 eV, though at none in a Mo or W dichalcogenide.", "definitions": "A defect counts as named while its guests stay near their sites and no other atom leaves its own by most of a bond. Other defects of the same atoms, such as swaps, weren't searched in full. Charge transition levels are thermodynamic, between the lowest shapes and spins found at each charge, and include the weakly screened energy of charging a sheet in vacuum. Of the band gaps, only the screened hybrid's and G₀W₀'s have that energy too, so a level just beyond another method's edge (a negative depth) can be inside a free sheet's gap. The screened hybrid's depths can be a few tenths of an eV too large, as its gap is mostly wider than G₀W₀'s and lacks spin–orbit coupling. A substrate or a dielectric would narrow the gap, and make donors and acceptors shallower. A carrier spreads over the cell if its mean weight on the outer half of the atoms is over 60% of that on all. A charge that is only such a carrier isn't counted, and a method that doesn't hold a charge has no value for its levels. A defect that is positive at mid-gap acts as a donor, and one that is negative as an acceptor, while a neutral one may still be a deep trap. There two charges are given where a level lies within 0.1 eV, and a neutral defect's spread carrier counts as given up. The screening length is 2π times the in-plane polarisability. One-electron levels are Kohn–Sham eigenvalues above that method's valence band, aligned by the far atoms with no charge correction. They're among the ten bands on either side of the last filled one, less those that spread over the cell. Without spin or spin–orbit coupling each holds two electrons. HSE06's solid reservoirs have r²SCAN+rVV10's cells, which are scaled to its own minimum unless they hold layers, chains or molecules. In a limit that is rich in one of the host's elements, the monolayer sets the other's, and no further compound is considered. A method in which the monolayer is unstable against its elements has no such limits. Heights count from the bent sheet, and nearest atoms are in Å from the defect's middle, with z along the normal. Moments are Hirshfeld's. A small v is a vacancy.", "notes": ["HSE06 suits metals poorly, so its formation energies that rest on metallic Pt are less sure, though the levels don't rest on that. In HSE06, r²SCAN+rVV10 and rev-vdW-DF2 that metal has a cohesion of about 4.9, 6.1 and 5.9 eV an atom.", "In HSE06 and r²SCAN+rVV10 neutral Y_ad is metastable, since the same atoms are lower as another defect, which is described at the end. No barrier between them was calculated, and no other neutral value is of that form.", "In r²SCAN+rVV10 the level to the charge -2 lies well inside the conduction band, and isn't listed.", "In the screened hybrid the charge +2 is stable over less than 0.15 eV, which is within the method's error."], "host_values": {"lattice_constants_Å": {"HSE06": [3.692], "r²SCAN+rVV10": [3.684], "rev-vdW-DF2": [3.719]}, "bonds_in_HSE06_Å": {"Pt–Se": [2.5]}, "band_gap_eV": {"HSE06": 1.98, "screened hybrid": 2.47, "r²SCAN+rVV10": 1.57, "rev-vdW-DF2": 1.3, "r²SCAN+rVV10 with spin–orbit coupling": 1.4, "G₀W₀ from r²SCAN, on HSE06's structure": 2.35}, "valence_band_from_the_vacuum_eV": {"HSE06": -6.13, "screened hybrid": -6.44, "r²SCAN+rVV10": -5.95, "rev-vdW-DF2": -5.86, "r²SCAN+rVV10 with spin–orbit coupling": -5.75}, "static_screening_length_in_r²SCAN+rVV10_Å": 45.9, "formation_energy_eV_per_formula_unit": {"HSE06": -1.55, "r²SCAN+rVV10": -1.06, "rev-vdW-DF2": -0.88}}, "formation_energy_when_neutral_eV": {"caution": "Some of these results are doubtful; see the notes after them.", "from hcp Y": {"HSE06": -0.63, "r²SCAN+rVV10": -0.67, "rev-vdW-DF2": -0.62}, "notes_on_the_results": {"caution": ["The defect overlaps its images, so this value depends on the cell's size. In r²SCAN+rVV10 it moves by +0.13 eV from Γ to the zone's boundary. In HSE06 the neutral adatom has moved one of the sheet's atoms 1.9 Å off its site, so this isn't a plain adatom's value. At the charge 0 the same atoms were 1.2 eV lower as another defect, in HSE06, which isn't counted."]}}, "energy_released_as_the_free_neutral_atom_joins_the_sheet_eV": {"HSE06": 4.57, "r²SCAN+rVV10": 4.97, "rev-vdW-DF2": 4.85}, "charge_with_the_Fermi_level_at_mid_gap": {"HSE06": "0", "screened hybrid": "0", "r²SCAN+rVV10": "0", "rev-vdW-DF2": "0"}, "charges_stable_within_the_gap": {"HSE06": [1, 0, -1], "screened hybrid": [2, 1, 0, -1]}, "charge_transition_levels": [{"transition": "(+2/+1)", "from_the_vacuum_eV": {"HSE06": -6.39, "screened hybrid": -6.37, "r²SCAN+rVV10": -6.35, "rev-vdW-DF2": -6.43, "r²SCAN+rVV10 with spin–orbit coupling": -6.36}, "above_the_valence_band_eV": {"HSE06": -0.25, "screened hybrid": 0.07, "r²SCAN+rVV10": -0.4, "rev-vdW-DF2": -0.57, "r²SCAN+rVV10 with spin–orbit coupling": -0.61}, "below_the_conduction_band_eV": {"HSE06": 2.23, "screened hybrid": 2.4, "r²SCAN+rVV10": 1.97, "rev-vdW-DF2": 1.87, "r²SCAN+rVV10 with spin–orbit coupling": 2.0}}, {"transition": "(+1/0)", "caution": "Some of these results are doubtful; see the notes after them.", "from_the_vacuum_eV": {"HSE06": -5.43, "screened hybrid": -5.52, "r²SCAN+rVV10": -5.54, "rev-vdW-DF2": -5.57, "r²SCAN+rVV10 with spin–orbit coupling": -5.55}, "above_the_valence_band_eV": {"HSE06": 0.7, "screened hybrid": 0.93, "r²SCAN+rVV10": 0.41, "rev-vdW-DF2": 0.29, "r²SCAN+rVV10 with spin–orbit coupling": 0.2}, "below_the_conduction_band_eV": {"HSE06": 1.28, "screened hybrid": 1.55, "r²SCAN+rVV10": 1.16, "rev-vdW-DF2": 1.01, "r²SCAN+rVV10 with spin–orbit coupling": 1.19}, "notes_on_the_results": {"caution": ["In HSE06 the neutral adatom has moved one of the sheet's atoms 1.9 Å off its site, so this isn't a plain adatom's value. At the charge 0 the same atoms were 1.2 eV lower as another defect, in HSE06, which isn't counted."]}}, {"transition": "(0/-1)", "caution": "Some of these results are doubtful; see the notes after them.", "from_the_vacuum_eV": {"HSE06": -4.98, "screened hybrid": -4.96, "r²SCAN+rVV10": -4.89, "rev-vdW-DF2": -4.88, "r²SCAN+rVV10 with spin–orbit coupling": -4.84}, "above_the_valence_band_eV": {"HSE06": 1.15, "screened hybrid": 1.49, "r²SCAN+rVV10": 1.06, "rev-vdW-DF2": 0.98, "r²SCAN+rVV10 with spin–orbit coupling": 0.91}, "below_the_conduction_band_eV": {"HSE06": 0.82, "screened hybrid": 0.99, "r²SCAN+rVV10": 0.51, "rev-vdW-DF2": 0.32, "r²SCAN+rVV10 with spin–orbit coupling": 0.49}, "notes_on_the_results": {"caution": ["In HSE06 the neutral adatom has moved one of the sheet's atoms 1.9 Å off its site, so this isn't a plain adatom's value. At the charge 0 the same atoms were 1.2 eV lower as another defect, in HSE06, which isn't counted."]}}], "agreement_of_the_methods": "HSE06, r²SCAN+rVV10 and rev-vdW-DF2 agree on the sign of the formation energy from the elements, and span 0.05 eV, or 7% of the largest. HSE06, screened hybrid, r²SCAN+rVV10 and rev-vdW-DF2 agree on its charge at mid-gap. From the vacuum, the 4 functionals' (+2/+1) levels span 0.08 eV, or 4% of HSE06's gap. From the vacuum, the 4 functionals' (+1/0) levels span 0.14 eV, or 7% of HSE06's gap. From the vacuum, the 4 functionals' (0/-1) levels span 0.10 eV, or 5% of HSE06's gap.", "states": [{"charge": 2, "method": "HSE06", "net_spin_μB": 1, "structure": "One Y lies 1.20 Å beyond the sheet's outer plane of atoms, in line with a site of Se on the sheet's far side along the normal, with 4 Se at 2.59, 2.62, 2.65 and 3.62 Å and 3 Pt at 3.16, 3.22 and 3.33 Å. Of the host's atoms, these have drawn apart: Pt–Se from 2.50 to 3.31 Å. The sheet bends by 0.3 Å across the cell.", "largest_moments_μB": ["Se 0.40", "Pt 0.30", "Se 0.06"], "Bader_charges_e": ["Y +1.88"], "one_electron_levels_in_the_gap_eV": {"HSE06": ["0.21: up, filled, 67% on Se, 31% on Pt", "1.59: up, empty, 57% on Se, 33% on Pt, 10% on Y", "1.66: up, empty, 55% on Se, 35% on Pt, 10% on Y", "1.81: up, empty, 60% on Se, 36% on Pt", "1.40: down, empty, 57% on Se, 37% on Pt, 7% on Y", "1.59: down, empty, 57% on Se, 33% on Pt, 10% on Y", "1.67: down, empty, 55% on Se, 35% on Pt, 10% on Y", "1.82: down, empty, 60% on Se, 36% on Pt"], "r²SCAN+rVV10 with spin–orbit coupling": ["0.19: filled", "0.83: empty", "0.96 (×2): empty", "1.06 (×2): empty", "1.16 (×2): empty", "1.30 (×2): empty", "1.34 (×2): empty", "1.38 (×2): empty"]}, "charge_correction_eV": 3.47, "nearest_atoms": ["Y 0.00 0.00 2.73", "Se 0.61 -2.40 1.98", "Se -1.93 1.31 1.55", "Se 2.06 1.31 1.70", "Pt -1.80 -0.88 0.29", "Pt 2.04 -0.95 0.43", "Pt 0.11 2.29 0.32", "Se 0.15 0.08 -0.88"], "next_states_found": [{"higher_by_eV": {"HSE06": 0.16}, "net_spin_μB": 1, "structure": "One Y lies 1.47 Å beyond the sheet's outer plane of atoms, in line with a site of Pt along the normal, with 3 Se at 2.65 and 2.72 (×2) Å and 1 Pt at 2.83 Å. Of the host's atoms, these have drawn apart: Pt–Se from 2.50 to 3.25 Å. The sheet bends by 0.2 Å across the cell."}]}, {"charge": 1, "method": "HSE06", "net_spin_μB": 0, "structure": "One Se lies 0.56 Å outwards and 0.99 Å sideways from a site of Se, with 2 Pt at 2.49 and 2.57 Å and 1 Y at 2.62 Å. From it, that site's other neighbours are 1 Pt at 3.72 Å. One Y lies 0.83 Å beyond the sheet's outer plane of atoms, in a hollow, with 4 Se at 2.62, 2.65, 2.73 and 3.19 Å and 3 Pt at 2.75, 3.04 and 3.25 Å. The sheet bends by 0.3 Å across the cell.", "Bader_charges_e": ["Se -0.50", "Y +1.86"], "one_electron_levels_in_the_gap_eV": {"HSE06": ["0.56: filled, 71% on Se, 25% on Pt, 5% on Y", "1.68: empty, 59% on Se, 36% on Pt, 6% on Y", "1.88: empty, 60% on Se, 37% on Pt", "1.95: empty, 61% on Se, 37% on Pt"], "r²SCAN+rVV10 with spin–orbit coupling": ["0.45 (×2): filled", "1.05 (×2): empty", "1.22 (×4): empty", "1.32 (×2): empty"]}, "charge_correction_eV": 0.91, "nearest_atoms": ["Se 0.61 -1.00 2.12", "Y -0.43 1.38 2.40", "Pt 1.81 0.59 0.50", "Pt -0.07 -2.59 0.32", "Pt -2.14 0.77 0.34", "Se -2.31 3.03 1.52", "Se 1.75 2.89 1.77", "Se -0.13 1.64 -0.76", "Se -1.90 -1.33 -0.85", "Se 1.81 -3.78 1.43", "Se 1.72 -1.40 -0.96", "Se 3.76 -0.49 1.56", "Pt -0.19 3.89 0.34", "Se -2.00 -3.64 1.50", "Se -4.01 -0.33 1.48"], "next_states_found": [{"higher_by_eV": {"HSE06": 0.09}, "net_spin_μB": 0, "structure": "One Y lies 1.24 Å beyond the sheet's outer plane of atoms, with 1 Pt at 2.62 Å and 3 Se at 2.66 and 2.75 (×2) Å. Of the host's atoms, these have drawn apart: Pt–Se from 2.50 to 3.63 Å. The sheet bends by 0.2 Å across the cell."}, {"higher_by_eV": {"HSE06": 0.2}, "net_spin_μB": 2, "structure": "One Se lies 0.51 Å outwards and 0.88 Å sideways from a site of Se, with 2 Pt at 2.50 and 2.53 Å and 1 Y at 2.64 Å. From it, that site's other neighbours are 1 Pt at 3.52 Å. One Y lies 0.76 Å beyond the sheet's outer plane of atoms, in line with a site of Se on the sheet's far side along the normal, with 4 Se at 2.64, 2.67 (×2) and 2.98 Å and 3 Pt at 2.90, 2.97 and 3.06 Å. Of the host's atoms, these have drawn apart: Pt–Se from 2.50 to 3.41 Å. The sheet bends by 0.3 Å across the cell."}]}, {"charge": 0, "method": "HSE06", "net_spin_μB": 1, "structure": "One Se lies 1.44 Å outwards and 1.26 Å sideways from a site of Se, with 1 Y at 2.59 Å and 1 Pt at 2.60 Å. From it, that site's other neighbours are 2 Pt at 4.18 and 4.20 Å. One Y lies 0.51 Å outwards and 1.13 Å sideways from a site of Se, with 4 Se at 2.59, 2.90, 2.93 and 3.24 Å and 4 Pt at 2.66, 2.76 and 3.65 (×2) Å. The sheet bends by 0.2 Å across the cell.", "largest_moments_μB": ["Se 0.42", "Pt 0.20", "Y 0.07"], "Bader_charges_e": ["Se -0.76", "Y +1.86"], "one_electron_levels_in_the_gap_eV": {"HSE06": ["0.20: up, filled, 80% on Se, 17% on Pt", "0.58: up, filled, 72% on Se, 23% on Pt, 5% on Y", "0.11: down, filled, 84% on Se, 13% on Pt", "0.58: down, filled, 72% on Se, 23% on Pt, 5% on Y", "1.05: down, empty, 63% on Se, 29% on Pt, 7% on Y"], "r²SCAN+rVV10 with spin–orbit coupling": ["0.20: filled", "0.31: filled", "0.43: filled", "0.55: empty"]}, "nearest_atoms": ["Se 0.00 -1.21 2.91", "Y 0.03 1.17 1.91", "Pt -0.03 -2.19 0.50", "Pt 1.91 1.14 0.04", "Pt -2.00 1.11 0.04", "Se 1.89 3.32 1.34", "Se -1.93 3.29 1.37", "Se 1.69 -1.06 -0.93", "Se -1.78 -1.08 -0.96", "Se 1.92 -3.29 1.53", "Se -1.99 -3.31 1.53", "Se -0.05 2.10 -1.20", "Pt -0.03 4.30 0.03", "Se -3.76 0.06 1.40", "Se 3.72 0.11 1.36"], "next_states_found": [{"higher_by_eV": {"HSE06": 0.06}, "net_spin_μB": 1, "structure": "One Se lies 0.59 Å outwards and 0.94 Å sideways from a site of Se, with 2 Pt at 2.51 and 2.56 Å and 1 Y at 2.68 Å. From it, that site's other neighbours are 1 Pt at 3.71 Å. One Y lies 0.66 Å beyond the sheet's outer plane of atoms, in line with a site of Se on the sheet's far side along the normal, with 4 Se at 2.66, 2.68, 2.72 and 2.91 Å and 3 Pt at 2.79, 2.92 and 3.04 Å. Of the host's atoms, these have drawn apart: Pt–Se from 2.50 to 3.43 Å. The sheet bends by 0.4 Å across the cell."}, {"higher_by_eV": {"HSE06": 0.35}, "net_spin_μB": 3, "structure": "One Y lies 0.68 Å beyond the sheet's outer plane of atoms, in line with a site of Se on the sheet's far side along the normal, with 4 Se at 2.68 (×3) and 2.85 Å and 3 Pt at 2.95 Å. Of the host's atoms, these have drawn apart: Pt–Se from 2.50 to 3.36 Å (×2) and Pt–Se from 2.50 to 3.37 Å. The sheet bends by 0.3 Å across the cell."}]}, {"charge": -1, "method": "HSE06", "net_spin_μB": 0, "structure": "One Se lies 1.48 Å outwards and 1.29 Å sideways from a site of Se, with 1 Y at 2.59 Å and 1 Pt at 2.62 Å. From it, that site's other neighbours are 2 Pt at 4.24 Å. One Y lies 0.45 Å outwards and 1.06 Å sideways from a site of Se, with 4 Se at 2.59, 2.96 (×2) and 3.22 Å and 4 Pt at 2.66 (×2), 3.57 and 3.69 Å. The sheet bends by 0.2 Å across the cell.", "Bader_charges_e": ["Se -0.81", "Y +1.84"], "one_electron_levels_in_the_gap_eV": {"HSE06": ["0.09: filled, 84% on Se, 13% on Pt", "0.56: filled, 72% on Se, 24% on Pt", "0.62: filled, 73% on Se, 21% on Pt, 5% on Y"], "r²SCAN+rVV10 with spin–orbit coupling": ["0.02 (×2): filled", "0.46 (×2): filled", "0.55 (×2): filled"]}, "charge_correction_eV": 0.74, "nearest_atoms": ["Se 0.00 -1.21 2.96", "Y 0.00 1.13 1.85", "Pt 0.00 -2.18 0.52", "Pt 1.95 1.17 0.03", "Pt -1.95 1.17 0.03", "Se -1.90 3.34 1.32", "Se 1.90 3.34 1.32", "Se -1.72 -1.05 -0.92", "Se 1.72 -1.05 -0.92", "Se -1.97 -3.27 1.55", "Se 1.97 -3.27 1.55", "Se 0.00 2.12 -1.21", "Pt 0.00 4.33 0.00", "Se -3.74 0.14 1.37", "Se 3.74 0.14 1.37"]}], "lowest_neutral_shapes_of_the_search": [{"method": "r²SCAN+rVV10, roughly, in the small cell", "above_the_lowest_eV": 0.0, "net_spin_μB": 1, "structure": "One Se lies 1.45 Å outwards and 1.30 Å sideways from a site of Se, with 1 Y at 2.58 Å and 1 Pt at 2.64 Å. From it, that site's other neighbours are 2 Pt at 4.24 Å. One Y lies 0.49 Å outwards and 1.07 Å sideways from a site of Se, with 4 Se at 2.58, 2.92 (×2) and 3.33 Å and 4 Pt at 2.71 (×2), 3.61 and 3.69 Å."}, {"method": "r²SCAN+rVV10, roughly, in the small cell", "above_the_lowest_eV": 0.42, "net_spin_μB": 1, "structure": "One Se lies 0.52 Å outwards and 0.94 Å sideways from a site of Se, with 2 Pt at 2.50 and 2.59 Å and 1 Y at 2.64 Å. From it, that site's other neighbours are 1 Pt at 3.68 Å. One Y lies 0.67 Å beyond the sheet's outer plane of atoms, in line with a site of Se on the sheet's far side along the normal, with 4 Se at 2.63 (×2), 2.69 and 3.02 Å and 3 Pt at 2.79, 2.94 and 3.08 Å. Of the host's atoms, these have drawn apart: Pt–Se from 2.51 to 3.20 Å. The sheet bends by 0.2 Å across the cell."}, {"method": "r²SCAN+rVV10, roughly, in the small cell", "above_the_lowest_eV": 0.6, "net_spin_μB": 1, "structure": "One Se lies 0.54 Å outwards and 0.98 Å sideways from a site of Se, with 2 Pt at 2.48 and 2.62 Å and 1 Y at 2.60 Å. From it, that site's other neighbours are 1 Pt at 3.70 Å. One Y lies 0.97 Å beyond the sheet's outer plane of atoms, in a hollow, with 4 Se at 2.60, 2.64, 2.71 and 3.44 Å and 3 Pt at 2.75, 3.19 and 3.44 Å. The sheet bends by 0.2 Å across the cell."}, {"method": "r²SCAN+rVV10, roughly, in the small cell", "above_the_lowest_eV": 0.65, "net_spin_μB": 1, "structure": "One Y lies 1.23 Å beyond the sheet's outer plane of atoms, in a hollow, with 1 Pt at 2.61 Å and 3 Se at 2.65 and 2.75 (×2) Å. Of the host's atoms, these have drawn apart: Pt–Se from 2.51 to 3.61 Å."}], "the_same_neutral_atoms_as_another_defect": {"lower_by_eV": {"HSE06": 1.23, "r²SCAN+rVV10": 1.21}, "method": "HSE06", "net_spin_μB": 1, "structure": "One Pt lies 1.84 Å along the normal and 0.27 Å sideways from a site of Pt, with 3 Se at 2.41 (×2) and 2.53 Å and 1 Y at 2.61 Å. From it, that site's other neighbours are 3 Se at 4.05 and 4.46 (×2) Å. One Y lies 0.74 Å along the normal and 0.10 Å sideways from a site of Pt, with 7 Pt at 2.61, 3.67 (×2), 3.84 (×2) and 3.87 (×2) Å and 6 Se at 2.73 (×2), 2.75, 3.01 and 3.45 (×2) Å."}, "run_times": ["r²SCAN+rVV10 single point in our DFT code (36 atoms): 16 s on 4 vCPUs (AMD EPYC).", "r²SCAN+rVV10 rough relaxations of the search, up to eight in turn, in our DFT code, 23 runs (37 atoms): 52 to 6,904 s each on 4 vCPUs (AMD EPYC, AMD EPYC 9755, Intel Xeon).", "relaxations with a learned potential, and not DFT (37 atoms): 13 s on one shared H100.", "relaxations with the learned potential PET-MAD, and not DFT (37 atoms): 96 s on 16 vCPUs (AMD EPYC).", "r²SCAN+rVV10 single point in our DFT code, 6 runs (75 to 76 atoms): 33 to 304 s each on 16 vCPUs (AMD EPYC, Intel Xeon).", "r²SCAN+rVV10 relaxation in our DFT code, 13 runs (76 atoms): 68 to 739 s each on 16 vCPUs (AMD EPYC 9755, Intel Xeon).", "HSE06 single point in our DFT code (75 atoms): 15 s on one H200.", "HSE06 relaxation in our DFT code, 18 runs (76 atoms): 11 to 25 s each on one H100.", "r²SCAN+rVV10 search for a lower electronic state in our DFT code, 6 runs (76 atoms): 156 to 645 s each on 16 vCPUs (AMD EPYC, Intel Xeon).", "HSE06 search for a lower electronic state in our DFT code, 7 runs (76 atoms): 25 to 34 s each on one H100.", "screened hybrid single point in our DFT code (75 atoms): 23 s on one H200.", "screened hybrid single point with a search for a lower electronic state in our DFT code, 4 runs (76 atoms): 43 to 91 s each on one H100.", "rev-vdW-DF2 single point in our DFT code (75 atoms): 21 s on 16 vCPUs (AMD EPYC).", "rev-vdW-DF2 relaxation with a search for a lower electronic state in our DFT code, 4 runs (76 atoms): 45 to 174 s each on 16 vCPUs (AMD EPYC, Intel Xeon).", "r²SCAN+rVV10 spin–orbit single point in our DFT code (75 atoms): 12 s on one H100.", "r²SCAN+rVV10 spin–orbit single point with a search for a lower electronic state in our DFT code, 4 runs (76 atoms): 20 to 37 s each on one H100."]}